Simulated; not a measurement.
{"formula": "BaSrMgTeO6", "space_group": "F-43m", "property": "Seebeck coefficient against doping and temperature", "of": {"carriers": "holes"}, "method": {"name": "Boltzmann equation at a constant relaxation time, on HSE06's bands with spin–orbit coupling, as our own script fitted them to its levels and r²SCAN's", "program": "The DFT code and BoltzTraP2 26.3.1", "known_error": "In our only tests with gaps over 1 eV in r²SCAN, on three oxides and TiCoSb, whose gaps reach 2.2 eV, it fell short of all 14 measured coefficients, typically by a third."}, "notes": ["BoltzTraP2 interpolated the bands from 66 k-points that symmetry leaves distinct, and misses further points near the edges by about 1 meV.", "Each mass is that of one parabolic band with as many holes and the same conductivity or Seebeck coefficient.", "While one sign of carrier conducts, the coefficient depends on how the relaxation time changes with energy, and not on its length. The second set of values has scattering in proportion to the density of states, which in doped crystals missed measurements by more, nearly always falling short, and sometimes had the wrong sign.", "Doping only moves the Fermi level in the static crystal's bands, which is crude at 10²¹ per cm³. Phonon drag and polarons are left out, and whether the crystal can be so doped or so heated isn't calculated.", "The remaining notes are on the crystal's structure and ground state.", "The gap in r²SCAN is typically 20 to 30% too narrow, by our tests."], "caution": "Some of these results are doubtful; see the notes after them.", "structure": {"cell": {"a": 8.035}, "sites": [["Ba", "4a", 0, 0, 0], ["Sr", "4b", 0.5, 0.5, 0.5], ["Mg", "4c", 0.25, 0.25, 0.25], ["Te", "4d", 0.75, 0.75, 0.75], ["O", "24g", 0.5102, 0.25, 0.25]], "relaxed_in": "r²SCAN", "starting_structure": "a calculated one from the Materials Project"}, "values": {"net_doping_per_cm3": [1e+18, 1e+19, 1e+20, 1e+21], "seebeck_coefficient_microvolt_per_K": {"300 K": [727, 529, 333, 151], "600 K": [803, 604, 406, 211], "900 K": [838, 640, 441, 244]}, "seebeck_coefficient_with_scattering_by_density_of_states_microvolt_per_K": {"300 K": [656, 458, 268, 117], "600 K": [763, 564, 368, 181], "900 K": [807, 609, 411, 216]}, "conductivity_over_relaxation_time_1e18_per_ohm_m_s": {"300 K": [0.014, 0.14, 1.4, 14], "600 K": [0.013, 0.13, 1.3, 13], "900 K": [0.012, 0.12, 1.2, 11]}, "fermi_level_below_the_valence_band_top_eV": {"300 K": [-0.15, -0.09, -0.02, 0.05], "600 K": [-0.36, -0.24, -0.12, 0.02], "900 K": [-0.58, -0.41, -0.23, -0.03]}, "conductivity_mass_in_electron_masses": {"300 K": [2.0, 2.0, 2.0, 2.0], "600 K": [2.1, 2.1, 2.1, 2.2], "900 K": [2.4, 2.4, 2.4, 2.5]}, "seebeck_mass_in_electron_masses": {"300 K": [6.1, 6.1, 6.1, 6.2], "600 K": [5.5, 5.5, 5.5, 5.3], "900 K": [4.8, 4.8, 4.8, 4.6]}, "highest_power_factor_over_relaxation_time_1e10_W_per_m_K2_s": {"300 K": 32, "600 K": 57, "900 K": 68}, "doping_at_that_power_factor_per_cm3": {"300 K": 1e+21, "600 K": 1e+21, "900 K": 1e+21}, "seebeck_coefficient_at_that_power_factor_microvolt_per_K": {"300 K": 151, "600 K": 211, "900 K": 244}, "gap_of_these_bands_eV": 4.18}, "ground_state": {"method": "r²SCAN", "program": "dft", "energy_above_hull_meV_per_atom": 11, "magnetic_order": "none"}, "notes_on_the_results": {"notes": ["The bands are r²SCAN's, corrected by a fit to HSE06's own levels at 52 k-points. Near the edges the fit misses a point that is left out of it by about 1 meV, on average.", "The bands have a gap of 4.18 eV, against a gap of 3.14 eV in r²SCAN with spin–orbit coupling.", "Within 0.3 eV of their top, the valence bands have maxima at Γ (one valley, shared by 2 bands) and at Γ (one valley, 0.02 eV lower).", "The highest power factor is sought among the dopings of 10¹⁷ to 10²¹ per cm³ that give the coefficient the carriers' own sign, and leave the Fermi level within 0.5 eV of the gap. At 300, 600 and 900 K it is still rising at one of those limits."]}, "run_times": {"this_property": ["r²SCAN+SOC single point with band energies, 3 runs (10 atoms, 4×4×4 k-mesh): from 14 s (bands at 4 k-points) to 30 s (bands at 20 k-points) on 4 vCPUs (Intel Xeon), summing to 70 s.", "r²SCAN+SOC single point with band energies (10 atoms, 4×4×4 k-mesh, bands at 64 k-points): 8 s on 16 vCPUs (AMD EPYC).", "Gaussian-process model of a hybrid's correction to the bands, 3 runs: 1 to 2 s each on 4 vCPUs (AMD EPYC), summing to 5 s.", "HSE06+SOC single point with band energies, 2 runs (10 atoms, 3×3×3 k-mesh, light settings): 85 s (bands at 20 k-points) and 2.2 min (bands at 28 k-points) on 16 vCPUs (Intel Xeon).", "BoltzTraP2, band interpolation and Boltzmann transport (10 atoms, 16 bands, 66 irreducible k-points): 8 s on 4 vCPUs (AMD EPYC).", "BoltzTraP2, band interpolation and search for valleys (10 atoms, 16 bands, 66 irreducible k-points): 3 s on 4 vCPUs (AMD EPYC).", "Together these used 65 vCPU-minutes."]}}